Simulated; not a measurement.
{"formula": "Nb2O5", "space_group": "C2/c", "property": "vacancy", "of": {"defect": "O vacancy", "site": ["O", "8f", 0.1099, 0.4453, 0.9733], "charge": 0}, "method": {"name": "r²SCAN supercell, relaxed in a fixed cell", "program": "dft", "known_error": "In 25 pure metals the vacancy's energy was 0.3 eV from the measured one on average and up to 1.1 eV off, and O's in twelve oxides 0.8 eV and up to 1.9; no alloy or metallic compound was checked, and of magnetic compounds only two oxides, whose O vacancies were 0.3 and 0.9 eV too high."}, "notes": ["It is in a supercell of 84 atoms that repeats every 10.4 Å.", "In the compound the chemical potential of O is at most its element's, and wherever it is lower, the vacancy costs less by as much.", "This functional tends to spread electrons that may really be localised, with a distortion and a deep level, and no starting structure was made to localise one.", "Only the neutral defect was calculated, though in a crystal with a gap a charged one may cost less.", "An element's sites are numbered in the order in which the structure lists them.", "The remaining notes are on the crystal's structure and ground state.", "In a wide-gap oxide of Ti, V, Nb, Ta, Mo or W, the gap in r²SCAN is typically 0 to 15% below the measured edge of absorption, by our tests."], "caution": "Some of these results are doubtful; see the notes after them.", "structure": {"cell": {"a": 12.795, "b": 4.893, "c": 5.578, "beta": 104.56}, "sites": [["Nb", "8f", 0.1403, 0.2423, 0.251], ["O", "4e", 0, 0.1057, 0.25], ["O", "8f", 0.1099, 0.4453, 0.9733], ["O", "8f", 0.2055, 0.07, 0.628]], "relaxed_in": "r²SCAN", "starting_structure": "a measured one from the Crystallography Open Database"}, "values": {"formation_energy_with_its_atom_put_in_its_element_eV": 5.3, "the_same_with_no_atom_moved_eV": 6.09, "element_as": "O₂ molecules", "change_of_net_moment_muB": null}, "ground_state": {"method": "r²SCAN", "program": "dft", "energy_above_hull_meV_per_atom": 0, "magnetic_order": "none"}, "notes_on_the_results": {"notes": ["Of the sites that DFT relaxed, the cheapest is O2.", "Relaxing moves the nearest atoms: 2 Nb by 0.16 to 0.47 Å outwards.", "The crystal's gap in r²SCAN is 3.05 eV, and the vacancy leaves 1.0 electrons in it, about 2.7 eV above the valence band, and 1.0 electrons in the conduction band or near it. Electrons or holes crowd the band of so small a cell, and an estimate of that, 0.04 eV, has been taken off the energy. Even so, the vacancy's energy can lie 0.5 eV from a lone one's.", "A learned potential (PET-OMat) gave DFT its first guesses, and found no other low minimum by pushing the atoms around this vacancy. From the undistorted crystal, DFT reached the same energy. Also relaxed: O3 from its first guess, 0.69 eV higher (its largest move is Nb's 0.57 Å and its highest filled level lies about 3.0 eV above the valence band); O1 from its first guess, 0.82 eV higher (its largest move is Nb's 0.42 Å and its highest filled level lies about 3.2 eV above the valence band); O1 from the undistorted crystal, 0.82 eV higher (its largest move is O's 0.06 Å and its highest filled level lies about 2.6 eV above the valence band); O3 from the undistorted crystal, 0.89 eV higher.", "The net moment changed by 0.54 μB, which can't be trusted, since so small a cell shares the vacancy's electrons or holes between the two spins."]}, "run_times": {"this_property": ["The learned potential PET-OMat, relaxations of a supercell with a vacancy (83 atoms, 3 defect positions): 74 s on 16 vCPUs (Intel Xeon).", "r²SCAN relaxation in a fixed cell, 10 runs (9 k-points): from 3.8 min (84 atoms, 4 steps) to 13 min (83 atoms, spin-polarised, 8 steps) on 16 vCPUs, summing to 69 min.", "r²SCAN single point, 16 runs (83 atoms): from 19 s (9 k-points) to 6.5 min (9 k-points, spin-polarised) on 16 vCPUs, summing to 46 min.", "r²SCAN single point, 2 runs (14 atoms): 9 s (96 k-points) and 12 s (54 k-points) on 4 vCPUs (Intel Xeon).", "Together these used 31 vCPU-hours.", "Its runs, timed or not, include those on the perfect crystal, but not any shared ones behind its element's energy."]}}